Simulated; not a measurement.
{"series": "AlN with 2n Ca on cation sites and n V on cation sites, in a cell of 48 formula units, stress-free", "what_changes": "the number n", "about": "These values are gathered from the members' own records, and the series may have further members that aren't given here. A pair of members is compared in the methods that have both. The methods disagree on it if two put it in opposite orders, each by more than any stated margin, and it's otherwise too close to tell if one is within that margin. Signs are counted likewise. A percentage is null where the mean size is within the margin. Agreement between methods doesn't show that they're right.", "quantities": [{"quantity": "the rock salt phase's energy over the wurtzite phase's, in meV per formula unit", "methods_and_checks": ["DFT, from structures that the learned potential PET-MAD proposed. Each semilocal functional has its own relaxations, and any other method is a single point on those of r²SCAN+rVV10. Rock salt's cations are always quasi-random. The nearest checks against measurements follow, for r²SCAN+rVV10. The dopant's share past which rock salt is lower than wurtzite, against where it first appears in films: 33% off on 4 values (mark 25%). This missed our marks. It's 49% against 35 to 40% in AlScN, 37% against 58% in ZnMgO, and 19% against 30% in AlCrN."], "members": [{"member": "n = 0 (Al48N48)", "r²SCAN+rVV10": 300.9, "r²SCAN": 342.2, "PBEsol": 208.7, "LDA": 194.0, "HSE06": 290.4, "RPA@r²SCAN": 313.4}, {"member": "n = 1 (Al45Ca2VN48)", "r²SCAN+rVV10": 301.2, "r²SCAN": 343.3, "PBEsol": 206.9, "LDA": 191.3, "HSE06": 298.9}, {"member": "n = 2 (Al42Ca4V2N48)", "r²SCAN+rVV10": 334.3, "r²SCAN": 376.8, "PBEsol": 236.7, "LDA": 220.5, "HSE06": 341.2}, {"member": "n = 4 (Al36Ca8V4N48)", "r²SCAN+rVV10": 283.0, "r²SCAN": 323.5, "PBEsol": 197.3, "LDA": 178.9, "HSE06": 300.4}, {"member": "n = 6 (Al30Ca12V6N48)", "note": "No value, as the wurtzite phase had 1 of its 24 columns turn over."}, {"member": "n = 8 (Al24Ca16V8N48)", "note": "Its own record lists a doubt. In r²SCAN, the rock salt phase distorted past our own limit of 0.40 Å rms.", "r²SCAN+rVV10": 103.4, "PBEsol": 61.1, "LDA": 34.9, "HSE06": 137.9}], "agreement": {"margin": 2.0, "all methods": {"on_each_member's_sign": {"agree": 5, "disagree": 0}, "on_each_pair's_order": {"agree": 7, "disagree": 2, "too_close_to_tell": 1}}, "PBEsol against r²SCAN+rVV10": {"on_each_member's_sign": {"agree": 5, "disagree": 0}, "on_each_pair's_order": {"agree": 9, "disagree": 0, "too_close_to_tell": 1}, "mean_difference": -82.4, "mean_absolute_difference_as_percent_of_the_mean_size": 31.2, "mean_absolute_difference_in_changes_between_members_as_percent_of_their_mean_size": 24.8}, "LDA against r²SCAN+rVV10": {"on_each_member's_sign": {"agree": 5, "disagree": 0}, "on_each_pair's_order": {"agree": 9, "disagree": 0, "too_close_to_tell": 1}, "mean_difference": -101.0, "mean_absolute_difference_as_percent_of_the_mean_size": 38.0, "mean_absolute_difference_in_changes_between_members_as_percent_of_their_mean_size": 20.1}, "HSE06 against r²SCAN+rVV10": {"on_each_member's_sign": {"agree": 5, "disagree": 0}, "on_each_pair's_order": {"agree": 7, "disagree": 1, "too_close_to_tell": 2}, "mean_difference": 9.2, "mean_absolute_difference_as_percent_of_the_mean_size": 5.4, "mean_absolute_difference_in_changes_between_members_as_percent_of_their_mean_size": 22.9}, "r²SCAN against r²SCAN+rVV10": {"on_each_member's_sign": {"agree": 4, "disagree": 0}, "on_each_pair's_order": {"agree": 5, "disagree": 0, "too_close_to_tell": 1}, "mean_difference": 41.6, "mean_absolute_difference_as_percent_of_the_mean_size": 13.6, "mean_absolute_difference_in_changes_between_members_as_percent_of_their_mean_size": 4.4}}}, {"quantity": "the wurtzite phase's gap, in eV", "methods_and_checks": ["DFT, from structures that the learned potential PET-MAD proposed. Each semilocal functional has its own relaxations, and any other method is a single point on those of r²SCAN+rVV10. The gap counts a defect's level. The nearest checks against measurements follow. The HSE06 gap, against AlScN, AlBN, AlYN and ZnMgO films: 12% off on 13 values (mark 10%); the changes are 39% off; 7 of 8 go the right way. This missed our marks."], "members": [{"member": "n = 0 (Al48N48)", "r²SCAN+rVV10": 4.89, "r²SCAN": 4.9, "PBEsol": 4.11, "LDA": 4.42, "HSE06": 5.63, "G₀W₀@r²SCAN": 6.42}, {"member": "n = 1 (Al45Ca2VN48)", "r²SCAN+rVV10": 1.48, "r²SCAN": 1.48, "PBEsol": 1.27, "LDA": 1.25, "HSE06": 2.52}, {"member": "n = 2 (Al42Ca4V2N48)", "r²SCAN+rVV10": 1.39, "r²SCAN": 1.39, "PBEsol": 1.17, "LDA": 1.14, "HSE06": 2.43}, {"member": "n = 4 (Al36Ca8V4N48)", "r²SCAN+rVV10": 0.78, "r²SCAN": 0.79, "PBEsol": 0.64, "LDA": 0.61, "HSE06": 1.71}, {"member": "n = 6 (Al30Ca12V6N48)", "note": "No value, as the wurtzite phase had 1 of its 24 columns turn over."}, {"member": "n = 8 (Al24Ca16V8N48)", "r²SCAN+rVV10": 0.9, "r²SCAN": 0.92, "PBEsol": 0.75, "LDA": 0.72, "HSE06": 1.62}], "agreement": {"margin": 0.03, "all methods": {"on_each_member's_sign": {"agree": 5, "disagree": 0}, "on_each_pair's_order": {"agree": 9, "disagree": 1}}, "r²SCAN against r²SCAN+rVV10": {"on_each_member's_sign": {"agree": 5, "disagree": 0}, "on_each_pair's_order": {"agree": 10, "disagree": 0}, "mean_difference": 0.008, "mean_absolute_difference_as_percent_of_the_mean_size": 0.4, "mean_absolute_difference_in_changes_between_members_as_percent_of_their_mean_size": 0.6}, "PBEsol against r²SCAN+rVV10": {"on_each_member's_sign": {"agree": 5, "disagree": 0}, "on_each_pair's_order": {"agree": 10, "disagree": 0}, "mean_difference": -0.3, "mean_absolute_difference_as_percent_of_the_mean_size": 15.9, "mean_absolute_difference_in_changes_between_members_as_percent_of_their_mean_size": 15.3}, "LDA against r²SCAN+rVV10": {"on_each_member's_sign": {"agree": 5, "disagree": 0}, "on_each_pair's_order": {"agree": 10, "disagree": 0}, "mean_difference": -0.26, "mean_absolute_difference_as_percent_of_the_mean_size": 13.8, "mean_absolute_difference_in_changes_between_members_as_percent_of_their_mean_size": 7.6}, "HSE06 against r²SCAN+rVV10": {"on_each_member's_sign": {"agree": 5, "disagree": 0}, "on_each_pair's_order": {"agree": 9, "disagree": 1}, "mean_difference": 0.894, "mean_absolute_difference_as_percent_of_the_mean_size": 47.4, "mean_absolute_difference_in_changes_between_members_as_percent_of_their_mean_size": 10.7}}}, {"quantity": "the barrier to uniform reversal by the layered hexagonal structure, in meV per formula unit", "methods_and_checks": ["DFT, from structures that the learned potential PET-MAD proposed. Each semilocal functional has its own relaxations, and any other method is a single point on those of r²SCAN+rVV10. A barrier is its top over the starting state, so it leaves out the larger climb from any lower structure on the way. Barriers have no measured values. The nearest checks against measurements follow, for r²SCAN+rVV10. The steepest slope of a uniform reversal's energy against its polarisation, in stress-free cells, against alloy films' coercive fields: 4.0 times as large on 9 values (mark 50%). This missed our marks. In clamped AlScN it's 6 times. Films switch by nuclei and moving walls. That slope's relative changes, against those of coercive fields: the changes are 39% off; 12 of 14 go the right way. This met our marks."], "members": [{"member": "n = 0 (Al48N48)", "r²SCAN+rVV10": 226.2, "r²SCAN": 234.8, "PBEsol": 194.5, "LDA": 194.1, "HSE06": 223.6, "RPA@r²SCAN": 243.0}, {"member": "n = 1 (Al45Ca2VN48)", "r²SCAN+rVV10": 206.7, "r²SCAN": 215.7, "PBEsol": 172.0, "LDA": 169.8, "HSE06": 206.0}, {"member": "n = 2 (Al42Ca4V2N48)", "r²SCAN+rVV10": 188.3, "r²SCAN": 198.0, "PBEsol": 152.2, "LDA": 148.1, "HSE06": 190.0}, {"member": "n = 4 (Al36Ca8V4N48)", "r²SCAN+rVV10": 228.6, "r²SCAN": 239.8, "PBEsol": 181.8, "LDA": 173.7, "HSE06": 238.8}, {"member": "n = 6 (Al30Ca12V6N48)", "note": "No value, as the wurtzite phase had 1 of its 24 columns turn over."}, {"member": "n = 8 (Al24Ca16V8N48)", "note": "No value, as the reversed state had 1 of its 24 columns turn back."}], "agreement": {"margin": 2.0, "all methods": {"on_each_member's_sign": {"agree": 4, "disagree": 0}, "on_each_pair's_order": {"agree": 5, "disagree": 1}}, "r²SCAN against r²SCAN+rVV10": {"on_each_member's_sign": {"agree": 4, "disagree": 0}, "on_each_pair's_order": {"agree": 6, "disagree": 0}, "mean_difference": 9.63, "mean_absolute_difference_as_percent_of_the_mean_size": 4.5, "mean_absolute_difference_in_changes_between_members_as_percent_of_their_mean_size": 6.1}, "PBEsol against r²SCAN+rVV10": {"on_each_member's_sign": {"agree": 4, "disagree": 0}, "on_each_pair's_order": {"agree": 5, "disagree": 1}, "mean_difference": -37.3, "mean_absolute_difference_as_percent_of_the_mean_size": 17.6, "mean_absolute_difference_in_changes_between_members_as_percent_of_their_mean_size": 33.3}, "LDA against r²SCAN+rVV10": {"on_each_member's_sign": {"agree": 4, "disagree": 0}, "on_each_pair's_order": {"agree": 5, "disagree": 1}, "mean_difference": -41.0, "mean_absolute_difference_as_percent_of_the_mean_size": 19.3, "mean_absolute_difference_in_changes_between_members_as_percent_of_their_mean_size": 51.1}, "HSE06 against r²SCAN+rVV10": {"on_each_member's_sign": {"agree": 4, "disagree": 0}, "on_each_pair's_order": {"agree": 6, "disagree": 0}, "mean_difference": 2.15, "mean_absolute_difference_as_percent_of_the_mean_size": 1.8, "mean_absolute_difference_in_changes_between_members_as_percent_of_their_mean_size": 29.1}}}, {"quantity": "the barrier on the lowest free path found, in meV per formula unit", "methods_and_checks": ["DFT, from structures that the learned potential PET-MAD proposed. Each semilocal functional has its own relaxations, and any other method is a single point on those of r²SCAN+rVV10. A barrier is its top over the starting state, so it leaves out the larger climb from any lower structure on the way. On a free path the rows of atoms needn't reverse in step, so its barrier depends on the cell's size. The main method is r²SCAN+rVV10. The other methods have only the saddle that is highest in the main one. Barriers have no measured values. The nearest checks against measurements follow, for r²SCAN+rVV10. The steepest slope of a uniform reversal's energy against its polarisation, in stress-free cells, against alloy films' coercive fields: 4.0 times as large on 9 values (mark 50%). This missed our marks. In clamped AlScN it's 6 times. Films switch by nuclei and moving walls. That slope's relative changes, against those of coercive fields: the changes are 39% off; 12 of 14 go the right way. This met our marks."], "members": [{"member": "n = 0 (Al48N48)", "r²SCAN+rVV10": 95.0, "r²SCAN": 91.4, "PBEsol": 92.5, "LDA": 96.0, "HSE06": 92.0}, {"member": "n = 1 (Al45Ca2VN48)", "r²SCAN+rVV10": 85.6, "r²SCAN": 81.5, "PBEsol": 83.6, "LDA": 87.6, "HSE06": 81.4}, {"member": "n = 2 (Al42Ca4V2N48)", "r²SCAN+rVV10": 66.1, "r²SCAN": 62.6, "PBEsol": 65.6, "LDA": 68.6, "HSE06": 64.1}, {"member": "n = 4 (Al36Ca8V4N48)", "r²SCAN+rVV10": 74.0, "r²SCAN": 71.5, "PBEsol": 69.8, "LDA": 72.1, "HSE06": 71.7}, {"member": "n = 6 (Al30Ca12V6N48)", "note": "No value, as the wurtzite phase had 1 of its 24 columns turn over."}, {"member": "n = 8 (Al24Ca16V8N48)", "note": "No value, for a reason that its own record gives."}], "agreement": {"margin": 2.0, "all methods": {"on_each_member's_sign": {"agree": 4, "disagree": 0}, "on_each_pair's_order": {"agree": 6, "disagree": 0}}, "r²SCAN against r²SCAN+rVV10": {"on_each_member's_sign": {"agree": 4, "disagree": 0}, "on_each_pair's_order": {"agree": 6, "disagree": 0}, "mean_difference": -3.42, "mean_absolute_difference_as_percent_of_the_mean_size": 4.3, "mean_absolute_difference_in_changes_between_members_as_percent_of_their_mean_size": 5.0}, "PBEsol against r²SCAN+rVV10": {"on_each_member's_sign": {"agree": 4, "disagree": 0}, "on_each_pair's_order": {"agree": 6, "disagree": 0}, "mean_difference": -2.3, "mean_absolute_difference_as_percent_of_the_mean_size": 2.9, "mean_absolute_difference_in_changes_between_members_as_percent_of_their_mean_size": 11.8}, "LDA against r²SCAN+rVV10": {"on_each_member's_sign": {"agree": 4, "disagree": 0}, "on_each_pair's_order": {"agree": 6, "disagree": 0}, "mean_difference": 0.9, "mean_absolute_difference_as_percent_of_the_mean_size": 2.3, "mean_absolute_difference_in_changes_between_members_as_percent_of_their_mean_size": 14.4}, "HSE06 against r²SCAN+rVV10": {"on_each_member's_sign": {"agree": 4, "disagree": 0}, "on_each_pair's_order": {"agree": 6, "disagree": 0}, "mean_difference": -2.87, "mean_absolute_difference_as_percent_of_the_mean_size": 3.6, "mean_absolute_difference_in_changes_between_members_as_percent_of_their_mean_size": 7.4}}}, {"quantity": "the polarisation that reverses by the layered hexagonal structure, in μC/cm²", "methods_and_checks": ["DFT, from structures that the learned potential PET-MAD proposed. Each semilocal functional has its own relaxations, and any other method is a single point on those of r²SCAN+rVV10. The nearest checks against measurements follow, for r²SCAN+rVV10. The polarisation, against the remanent one of AlScN, AlBN, AlYN, AlGdN, GaScN and ZnMgO films: 7% off on 15 values (mark 10%); the changes are 37% off; 6 of 6 go the right way. This met our marks."], "members": [{"member": "n = 0 (Al48N48)", "r²SCAN+rVV10": 135.0, "r²SCAN": 134.7, "PBEsol": 133.8, "LDA": 136.0}, {"member": "n = 1 (Al45Ca2VN48)", "r²SCAN+rVV10": 131.9, "r²SCAN": 131.7, "PBEsol": 130.7, "LDA": 132.8}, {"member": "n = 2 (Al42Ca4V2N48)", "r²SCAN+rVV10": 126.9, "r²SCAN": 126.6, "PBEsol": 125.7, "LDA": 127.6}, {"member": "n = 4 (Al36Ca8V4N48)", "r²SCAN+rVV10": 126.5, "r²SCAN": 126.3, "PBEsol": 125.3, "LDA": 127.1}, {"member": "n = 6 (Al30Ca12V6N48)", "note": "No value, as the wurtzite phase had 1 of its 24 columns turn over."}, {"member": "n = 8 (Al24Ca16V8N48)", "note": "No value, as the reversed state had 1 of its 24 columns turn back."}], "agreement": {"margin": 0.3, "all methods": {"on_each_member's_sign": {"agree": 4, "disagree": 0}, "on_each_pair's_order": {"agree": 5, "disagree": 0, "too_close_to_tell": 1}}, "r²SCAN against r²SCAN+rVV10": {"on_each_member's_sign": {"agree": 4, "disagree": 0}, "on_each_pair's_order": {"agree": 5, "disagree": 0, "too_close_to_tell": 1}, "mean_difference": -0.25, "mean_absolute_difference_as_percent_of_the_mean_size": 0.2, "mean_absolute_difference_in_changes_between_members_as_percent_of_their_mean_size": 1.3}, "PBEsol against r²SCAN+rVV10": {"on_each_member's_sign": {"agree": 4, "disagree": 0}, "on_each_pair's_order": {"agree": 6, "disagree": 0}, "mean_difference": -1.2, "mean_absolute_difference_as_percent_of_the_mean_size": 0.9, "mean_absolute_difference_in_changes_between_members_as_percent_of_their_mean_size": 0.0}, "LDA against r²SCAN+rVV10": {"on_each_member's_sign": {"agree": 4, "disagree": 0}, "on_each_pair's_order": {"agree": 6, "disagree": 0}, "mean_difference": 0.8, "mean_absolute_difference_as_percent_of_the_mean_size": 0.6, "mean_absolute_difference_in_changes_between_members_as_percent_of_their_mean_size": 4.6}}}]}